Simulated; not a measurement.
{"material": "amorphous Zr₅₄La₂₆Al₂₀ oxide", "family": "optical oxide films and glasses", "design": {"base": "Zr", "second": "Al", "second_percent": 20, "third": "La", "third_percent": 26, "fourth": null, "fourth_percent": 0}, "nominal_atomic_percent": {"Al": 7.22, "La": 9.39, "O": 63.9, "Zr": 19.49}, "method": "One cell of this glass, which learned potentials quenched from the melt and DFT then relaxed. One cell's values scatter about the glass's. Springs kept the hot anions from pairing. So fast a quench leaves more disorder than a real glass has, and the composition may really crystallise or unmix. VASP then calculated the cells in r²SCAN+rVV10 at one k-point, without spin. A cell counts as relaxed if no force is over 0.15 eV/Å. A learned potential proposes how the ions follow a strain or a field, and directions in which it slides are pinned. That can leave one cell's modulus a fifth too high. The moduli are Voigt's averages, an upper bound. Neighbours are counted within 1.32 times the cation's usual distance to its three nearest anions, and their means are over the cations. The mean bond length averages each kind of bond's median. The formation energy is from the elements' crystals and molecules, whose runs had their own cutoff and k-meshes, with no correction. The electrons' responses are plain r²SCAN's. The spectrum is of independent electrons on a finer mesh, with the empty bands raised by HSE06's shift. Tauc's line is fitted where α is 30,000 to 200,000 per cm, and no gap is given where it ends well below the cells' lowest transitions. The index is at 633 nm, from ε∞ in a finite field, with that spectrum's dispersion.", "check_against_measurements": {"summary": "Against measurements on dense films and bulk glasses of oxides and oxynitrides, this method's mean error, and its root-mean-square error in a change, were: density 1% low and 5% (45 cases); Young's modulus 18% low and 21% (29 cases); index 1% high and 3% (34 cases); dielectric constant κ 3% low and 37% (76 cases); Tauc gap 13% low and 23% (31 cases, and 1 with no value). Over amorphous materials of all sorts, they were 1% high and 2% for 50 bond lengths, and 1% high and 13% for 53 coordination numbers. No formation energy or thermal conductivity was compared.", "properties": {"density": {"bar": "met", "least_change_taken_as_resolved": "12%"}, "Young's modulus": {"bar": "missed, with an error in a change of 21% (23% among films), against a bar of 11% and 64% for predicting no change", "least_change_taken_as_resolved": "26%"}, "refractive index": {"bar": "missed, with an error in a change of 4.1% among films, against a bar of 3.5% and 19% for predicting no change", "least_change_taken_as_resolved": "7%"}, "dielectric constant κ": {"bar": "missed, with an error in a change of 37% (45% among films), against a bar of 15% and 90% for predicting no change", "least_change_taken_as_resolved": "57%"}, "Tauc gap": {"bar": "missed, with an error in a change of 23%, against a bar of 9% and 39% for predicting no change", "least_change_taken_as_resolved": "26%"}, "mean bond length": {"bar": "missed, with an error in a change of 2.7% among films, against a bar of 2% and 22% for predicting no change", "least_change_taken_as_resolved": "4%"}, "mean coordination number": {"bar": "missed, with an error in a change of 13% (15% among films), against a bar of 10% and 69% for predicting no change", "least_change_taken_as_resolved": "17%"}}}, "known_limit": "In the comparison with measurements, five of nine films with much La or Zr had a calculated κ of 1.6 to 1.8 times the measured one, though two of LaLuO₃ had a third too little. So a rise in κ that comes from adding either may not be real.", "atoms_in_the_cell": {"Al": 7, "La": 9, "O": 62, "Zr": 19}, "density_g_per_cm3": 5.266, "youngs_modulus_gpa": 128.497, "mean_coordination": 6.257, "mean_bond_length_angstrom": 2.195, "formation_energy_ev_per_atom": -3.637, "static_dielectric_constant": 19.439, "refractive_index": 2.044, "tauc_gap_ev": 5.408, "bulk_modulus_gpa": 112.789, "shear_modulus_gpa": 49.04, "electronic_dielectric_constant": 4.054, "hse06_gap_between_levels_at_gamma_ev": 5.613, "failures": [], "structure_from_the_learned_potential": {"cubic_cell_side_angstrom": 10.961, "positions_angstrom": {"Al": [[1.0, 2.681, 2.075], [10.87, 5.706, 6.506], [5.443, 7.678, 7.632], [1.367, 5.879, 3.635], [5.16, 7.205, 10.672], [5.56, 3.121, 6.496], [4.298, 6.878, 4.616]], "La": [[3.075, 3.501, 4.612], [0.46, 7.178, 9.914], [8.934, 8.305, 7.704], [6.249, 0.074, 3.449], [2.918, 5.728, 7.746], [3.603, 1.895, 8.981], [10.124, 8.102, 3.457], [9.936, 3.666, 4.287], [6.83, 2.149, 10.81]], "O": [[7.961, 7.231, 4.363], [9.041, 7.411, 10.015], [0.425, 1.563, 4.86], [8.472, 10.622, 7.043], [10.339, 0.625, 10.731], [4.166, 4.143, 2.465], [7.952, 0.177, 1.067], [2.11, 9.959, 5.433], [7.776, 4.274, 4.192], [10.617, 10.393, 3.651], [5.425, 2.83, 4.768], [1.97, 8.6, 10.926], [10.359, 9.196, 5.93], [8.088, 9.955, 9.482], [7.925, 1.66, 8.681], [8.512, 0.835, 3.953], [0.19, 0.378, 7.281], [4.641, 3.418, 10.518], [4.541, 8.8, 0.216], [5.513, 0.624, 9.696], [8.024, 4.202, 9.845], [5.704, 5.828, 4.218], [5.279, 1.564, 7.272], [10.93, 6.209, 4.66], [1.466, 7.114, 2.41], [6.79, 7.332, 0.281], [2.381, 2.042, 3.036], [6.353, 2.089, 2.148], [2.985, 10.585, 7.828], [10.095, 9.415, 1.197], [2.538, 0.16, 10.313], [6.986, 4.011, 6.956], [10.871, 9.469, 8.953], [10.522, 4.982, 8.368], [1.101, 4.263, 3.033], [0.932, 4.268, 6.077], [6.989, 5.128, 1.663], [8.785, 7.094, 1.804], [4.207, 4.143, 6.896], [1.844, 3.287, 8.474], [10.41, 2.455, 8.823], [0.437, 7.2, 7.291], [2.049, 5.36, 10.043], [5.87, 10.481, 5.92], [2.198, 9.826, 2.181], [9.591, 2.462, 6.396], [9.15, 5.3, 6.371], [10.093, 2.624, 2.167], [4.825, 6.757, 9.022], [7.131, 9.065, 2.329], [7.017, 7.122, 7.135], [2.441, 8.168, 8.41], [4.586, 7.927, 3.202], [4.384, 7.33, 6.296], [2.693, 1.785, 6.307], [10.382, 5.221, 0.161], [4.051, 6.357, 0.788], [2.824, 5.948, 4.596], [1.708, 3.148, 0.506], [3.927, 0.228, 4.042], [0.746, 0.828, 1.836], [5.408, 9.28, 8.348]], "Zr": [[0.773, 2.373, 6.94], [7.313, 5.711, 5.621], [1.177, 9.334, 7.162], [8.786, 3.659, 7.959], [8.429, 5.766, 0.173], [0.976, 10.399, 0.387], [3.124, 8.111, 1.731], [6.826, 7.089, 2.661], [1.814, 0.223, 3.658], [3.915, 0.087, 6.035], [3.528, 9.48, 9.513], [0.478, 3.894, 9.947], [9.688, 0.423, 8.88], [6.577, 0.043, 7.966], [3.399, 4.428, 0.639], [9.838, 0.237, 5.465], [8.195, 9.083, 0.45], [9.605, 0.624, 2.135], [6.115, 3.805, 3.055]]}}, "structure_relaxed_by_dft": {"cubic_cell_side_angstrom": 10.95, "positions_angstrom": {"Al": [[0.999, 2.67, 2.073], [10.85, 5.697, 6.515], [5.439, 7.669, 7.625], [1.36, 5.868, 3.634], [5.153, 7.194, 10.665], [5.555, 3.103, 6.484], [4.292, 6.868, 4.608]], "La": [[3.073, 3.491, 4.6], [0.461, 7.172, 9.916], [8.922, 8.297, 7.695], [6.239, 0.092, 3.444], [2.918, 5.71, 7.727], [3.594, 1.882, 8.987], [10.119, 8.091, 3.459], [9.924, 3.658, 4.295], [6.811, 2.158, 10.797]], "O": [[7.962, 7.223, 4.365], [9.023, 7.411, 9.991], [0.425, 1.575, 4.845], [8.479, 10.625, 7.035], [10.325, 0.65, 10.733], [4.163, 4.15, 2.467], [7.94, 0.182, 1.05], [2.115, 9.932, 5.429], [7.772, 4.283, 4.182], [10.605, 10.386, 3.65], [5.427, 2.814, 4.755], [1.974, 8.592, 10.911], [10.349, 9.182, 5.926], [8.074, 9.947, 9.461], [7.92, 1.666, 8.663], [8.497, 0.837, 3.955], [0.192, 0.38, 7.266], [4.632, 3.426, 10.503], [4.541, 8.792, 0.221], [5.509, 0.611, 9.692], [8.027, 4.19, 9.836], [5.697, 5.823, 4.211], [5.267, 1.557, 7.266], [10.911, 6.193, 4.662], [1.455, 7.103, 2.409], [6.781, 7.326, 0.286], [2.39, 2.031, 3.019], [6.345, 2.093, 2.139], [2.958, 10.576, 7.829], [10.084, 9.411, 1.189], [2.542, 0.156, 10.314], [6.978, 3.995, 6.939], [10.885, 9.488, 8.967], [10.518, 4.969, 8.35], [1.11, 4.25, 3.029], [0.946, 4.271, 6.08], [6.979, 5.124, 1.649], [8.776, 7.095, 1.799], [4.21, 4.141, 6.86], [1.85, 3.279, 8.474], [10.408, 2.445, 8.807], [0.416, 7.194, 7.304], [2.04, 5.353, 10.032], [5.88, 10.481, 5.909], [2.19, 9.815, 2.177], [9.583, 2.454, 6.382], [9.13, 5.29, 6.369], [10.082, 2.624, 2.162], [4.821, 6.748, 9.012], [7.122, 9.064, 2.326], [7.017, 7.111, 7.142], [2.447, 8.146, 8.394], [4.582, 7.923, 3.203], [4.392, 7.32, 6.284], [2.684, 1.775, 6.294], [10.369, 5.219, 0.167], [4.041, 6.351, 0.79], [2.816, 5.943, 4.6], [1.698, 3.142, 0.505], [3.926, 0.221, 4.053], [0.742, 0.828, 1.844], [5.389, 9.274, 8.322]], "Zr": [[0.786, 2.371, 6.932], [7.294, 5.705, 5.622], [1.173, 9.316, 7.156], [8.769, 3.651, 7.948], [8.416, 5.766, 0.17], [0.969, 10.392, 0.382], [3.117, 8.104, 1.731], [6.823, 7.091, 2.663], [1.817, 0.221, 3.66], [3.919, 0.071, 6.042], [3.523, 9.465, 9.503], [0.471, 3.889, 9.94], [9.69, 0.428, 8.872], [6.582, 0.045, 7.96], [3.384, 4.425, 0.644], [9.83, 0.241, 5.461], [8.185, 9.077, 0.442], [9.593, 0.628, 2.125], [6.113, 3.811, 3.049]]}}, "run_times": ["melt and quench on the learned potential PET-MAD-S 1.6 (with VASP's single points, to correct its pressure), 6 runs (97 atoms): 8,035 to 8,326 s each on 4 vCPUs (AMD EPYC).", "r²SCAN+rVV10 relaxation in VASP, 6 runs (97 atoms): 254 to 1,280 s each on 16 vCPUs (AMD EPYC, Intel Xeon).", "r²SCAN response to a field in VASP, 4 runs (97 atoms): 1,460 to 4,452 s each on 16 vCPUs (AMD EPYC, Intel Xeon).", "r²SCAN+rVV10 force constants in VASP, 4 runs (97 atoms): 611 to 1,697 s each on 16 vCPUs (AMD EPYC, Intel Xeon).", "r²SCAN+rVV10 elastic constants in VASP, 6 runs (97 atoms): 1,027 to 2,046 s each on 16 vCPUs (AMD EPYC, Intel Xeon).", "HSE06 levels in VASP, 4 runs (97 atoms): 192 to 453 s each on 16 vCPUs (AMD EPYC, Intel Xeon).", "r²SCAN optical spectrum in VASP, 4 runs (97 atoms): 702 to 1,482 s each on 16 vCPUs (AMD EPYC)."]}